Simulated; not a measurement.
{"material": "amorphous SiO₂ on InGaSb₂", "family": "amorphous insulators on silicon, germanium and other cubic channels", "design": {"channel": "InGaSb2", "host": "Si", "guest": null, "share": 0.2, "nitrogen": 0}, "what": "one periodic stack of amorphous SiO₂ and InGaSb₂(001), with two interfaces", "formula": "Ga24In24O138Sb40Si63", "method": "A stack is periodic, with two abrupt interfaces on InGaSb₂(001), and has no native oxide, interlayer, hydrogen or fixed charge. Both of the channel's faces end in Ga and In. The insulator has just enough extra anions to take the electrons of the faces' cut bonds. The channel is an unstrained, ordered cell of eight atoms, and not a random alloy. The insulator was melted and quenched between the faces by the learned potential PET-MAD, with every mass set to 25 u, under restraints that keep the channel whole, its back bonds free of anions, the anions apart and the film unpolarised. Then r²SCAN relaxed it for up to about eight steps at one k-point, with the channel's inner planes held, and lined up the two sides by the potentials at their atoms. The insulator's edges are medians over 6 cells of the glass alone, which PET-MAD quenched and r²SCAN relaxed. They are from PBE0 with 1/ε∞ of exact exchange, in one snapshot of PET-MAD's zero-point and 300 K vibrations. The channel's edges are HSE06's at r²SCAN's lattice, with the valence edge raised as spin–orbit coupling raises r²SCAN's. The code is our DFT code, but for the channel's lattice and spin–orbit shift and the glass's ε∞, which are VASP's.", "check_against_measurements": {"summary": "This method failed its check, against internal photoemission from one group on 12 channels and photoemission from seven groups on silicon. Between channels, a change in the insulator's conduction edge over the channel's valence edge was 0.68 eV off (root mean square), where 0.5 was allowed and predicting no change gives 0.70. A change of insulator was 0.69 eV off for electrons, against 0.64, and 0.87 for holes, against 0.92. Without silica, both were about twice as far off as predicting no change. Against internal photoemission, the conduction edges of insulators other than silica lay 0.5 eV too low on silicon, on average, and 0.5 eV too high on germanium. Barriers for holes were 0.7 eV too high on average, and Al₂O₃'s and HfO₂'s on silicon 0.9 to 2.3 eV too high. Nine of the alloy channels weren't compared, SiGe among them. The channel's gap, which the barrier for electrons subtracts, is unchecked, as are the density, the permittivity and the bonds.", "properties": {}}, "caveats": ["The potential feels no long-range field, and it sets where the ions near the interface end up, and so the interface's dipole. Melting eight pairs again in r²SCAN moved their mean barriers by up to 0.7 eV, and the standard errors leave that out.", "A stack has a gap if r²SCAN gives it over 0.3 eV at its one k-point. The others are averaged in, and the mean is unsound if they are the majority.", "By our own rule, a cell is partly crystallised if its cations' strongest Bragg peak is over half a perfect crystal's. Glassy ones have 0.15 to 0.4 of it, and some lie between.", "The hybrid's gaps of these glasses can miss those of real films by about 2 eV either way. Silica's is 9.9 eV against a measured 8.9 (Afanas'ev and Stesmans, 2000)."], "caution": "Some of these results are doubtful; see the notes after them.", "this_stack": {"electron_barrier_ev": 5.33, "hole_barrier_ev": 4.379, "r2scan_gap_at_one_k_point_ev": 0.907}, "mean_of_all_stacks": {"electron_barrier_ev": 4.478, "hole_barrier_ev": 5.232, "percent_with_a_gap": 80.0}, "partly_crystallised": false, "strongest_bragg_peak_of_the_cations": 0.154, "mean_atom_of_the_channel_faces": {"bonds_to_insulator_anions": 1.938, "bonds_to_insulator_cations": 0.0, "bonds_along_the_face": 0.0, "share_with_under_four_bonds": 0.125}, "largest_force_left_ev_angstrom": 0.08, "quench_ps": 13.8, "structure_from_learned_potential": {"lattice_angstrom": [[12.697, 0.0, 0.0], [0.0, 12.697, 0.0], [0.0, 0.0, 34.368]], "sites_fractional": [["Ga", 0.0145, 0.0299, 0.4581], ["In", 0.2231, 0.2425, 0.454], ["Ga", 0.9328, 0.452, 0.457], ["In", 0.2306, 0.7283, 0.4595], ["Ga", 0.5229, 0.0274, 0.4498], ["In", 0.7399, 0.2547, 0.4529], ["Ga", 0.4814, 0.5333, 0.4591], ["In", 0.6866, 0.7288, 0.4645], ["Sb", 0.0958, 0.3792, 0.4127], ["Sb", 0.3814, 0.1376, 0.4116], ["Sb", 0.1048, 0.8723, 0.4182], ["Sb", 0.371, 0.6334, 0.4082], ["Sb", 0.6003, 0.3895, 0.416], ["Sb", 0.8846, 0.1315, 0.411], ["Sb", 0.6164, 0.8767, 0.4108], ["Sb", 0.86, 0.6258, 0.421], ["Ga", 0.9994, 0.2506, 0.3656], ["In", 0.2462, 0.9954, 0.371], ["Ga", 0.9901, 0.7427, 0.3719], ["In", 0.241, 0.4923, 0.3679], ["Ga", 0.5009, 0.2578, 0.368], ["In", 0.7554, 0.0012, 0.3675], ["Ga", 0.5002, 0.7521, 0.3664], ["In", 0.747, 0.4983, 0.3698], ["Sb", 0.1164, 0.125, 0.3233], ["Sb", 0.3836, 0.375, 0.3233], ["Sb", 0.1164, 0.625, 0.3233], ["Sb", 0.3836, 0.875, 0.3233], ["Sb", 0.6164, 0.125, 0.3233], ["Sb", 0.8836, 0.375, 0.3233], ["Sb", 0.6164, 0.625, 0.3233], ["Sb", 0.8836, 0.875, 0.3233], ["Ga", 0.0, 0.0, 0.2771], ["In", 0.25, 0.25, 0.2771], ["Ga", 0.0, 0.5, 0.2771], ["In", 0.25, 0.75, 0.2771], ["Ga", 0.5, 0.0, 0.2771], ["In", 0.75, 0.25, 0.2771], ["Ga", 0.5, 0.5, 0.2771], ["In", 0.75, 0.75, 0.2771], ["Sb", 0.1164, 0.375, 0.2309], ["Sb", 0.3836, 0.125, 0.2309], ["Sb", 0.1164, 0.875, 0.2309], ["Sb", 0.3836, 0.625, 0.2309], ["Sb", 0.6164, 0.375, 0.2309], ["Sb", 0.8836, 0.125, 0.2309], ["Sb", 0.6164, 0.875, 0.2309], ["Sb", 0.8836, 0.625, 0.2309], ["Ga", 0.0, 0.25, 0.1847], ["In", 0.25, 0.0, 0.1847], ["Ga", 0.0, 0.75, 0.1847], ["In", 0.25, 0.5, 0.1847], ["Ga", 0.5, 0.25, 0.1847], ["In", 0.75, 0.0, 0.1847], ["Ga", 0.5, 0.75, 0.1847], ["In", 0.75, 0.5, 0.1847], ["Sb", 0.1164, 0.125, 0.1385], ["Sb", 0.3836, 0.375, 0.1385], ["Sb", 0.1164, 0.625, 0.1385], ["Sb", 0.3836, 0.875, 0.1385], ["Sb", 0.6164, 0.125, 0.1385], ["Sb", 0.8836, 0.375, 0.1385], ["Sb", 0.6164, 0.625, 0.1385], ["Sb", 0.8836, 0.875, 0.1385], ["Ga", 0.0106, 0.9878, 0.0911], ["In", 0.2475, 0.2522, 0.0931], ["Ga", 0.0083, 0.4945, 0.0917], ["In", 0.2597, 0.737, 0.0928], ["Ga", 0.5, 0.0007, 0.0935], ["In", 0.7588, 0.2435, 0.0913], ["Ga", 0.4947, 0.5047, 0.0968], ["In", 0.7587, 0.7374, 0.0885], ["Sb", 0.1078, 0.3577, 0.0441], ["Sb", 0.3934, 0.133, 0.0501], ["Sb", 0.132, 0.8606, 0.0449], ["Sb", 0.4063, 0.6318, 0.0472], ["Sb", 0.6289, 0.3937, 0.0574], ["Sb", 0.9002, 0.1146, 0.0456], ["Sb", 0.614, 0.8809, 0.0415], ["Sb", 0.904, 0.6185, 0.041], ["Ga", 0.0354, 0.1792, 0.9909], ["In", 0.2515, 0.0155, 0.0062], ["Ga", 0.0224, 0.7461, 0.9916], ["In", 0.2823, 0.4692, 0.02], ["Ga", 0.516, 0.2741, 0.013], ["In", 0.7532, 0.0119, 0.9975], ["Ga", 0.4666, 0.8368, 0.989], ["In", 0.7854, 0.4605, 0.0047], ["O", 0.0566, 0.9107, 0.6013], ["O", 0.3085, 0.5771, 0.669], ["Si", 0.1775, 0.892, 0.8356], ["O", 0.446, 0.5244, 0.8414], ["Si", 0.1201, 0.2642, 0.5442], ["Si", 0.5726, 0.7453, 0.6799], ["O", 0.3009, 0.1555, 0.6089], ["O", 0.4009, 0.7316, 0.9646], ["O", 0.5836, 0.6727, 0.8529], ["Si", 0.7231, 0.2406, 0.9609], ["O", 0.7814, 0.4019, 0.85], ["O", 0.6323, 0.137, 0.6902], ["O", 0.385, 0.9476, 0.9672], ["O", 0.9445, 0.5743, 0.916], ["O", 0.3891, 0.0652, 0.8146], ["O", 0.6594, 0.6544, 0.6696], ["O", 0.7398, 0.723, 0.5181], ["Si", 0.2222, 0.4405, 0.5777], ["Si", 0.332, 0.2298, 0.9172], ["O", 0.5452, 0.4164, 0.5586], ["Si", 0.7232, 0.1058, 0.7226], ["O", 0.343, 0.3059, 0.7225], ["O", 0.5518, 0.8058, 0.6376], ["O", 0.7405, 0.5312, 0.9546], ["Si", 0.278, 0.8559, 0.5455], ["O", 0.036, 0.516, 0.7473], ["O", 0.7384, 0.3036, 0.9195], ["O", 0.5209, 0.6687, 0.4868], ["Si", 0.9826, 0.2127, 0.7414], ["O", 0.5888, 0.1028, 0.8127], ["O", 0.1322, 0.1353, 0.5446], ["O", 0.7503, 0.7663, 0.8274], ["Si", 0.186, 0.9186, 0.6782], ["Si", 0.0927, 0.5676, 0.5143], ["O", 0.1762, 0.3038, 0.505], ["O", 0.0516, 0.7028, 0.6104], ["Si", 0.5115, 0.1014, 0.6995], ["O", 0.5102, 0.9733, 0.6978], ["O", 0.6242, 0.2378, 0.534], ["Si", 0.2741, 0.3089, 0.6834], ["Si", 0.9541, 0.7889, 0.7365], ["O", 0.187, 0.8109, 0.6519], ["O", 0.642, 0.8488, 0.8863], ["O", 0.9199, 0.0179, 0.6497], ["Si", 0.3426, 0.4759, 0.8208], ["Si", 0.1968, 0.5198, 0.6622], ["O", 0.9098, 0.8998, 0.7206], ["O", 0.3154, 0.1724, 0.8753], ["Si", 0.6308, 0.5167, 0.9341], ["Si", 0.6823, 0.7407, 0.8659], ["O", 0.1844, 0.9261, 0.7903], ["Si", 0.5795, 0.924, 0.7338], ["O", 0.2491, 0.9, 0.718], ["O", 0.6014, 0.6367, 0.597], ["Si", 0.8671, 0.0115, 0.5391], ["O", 0.4114, 0.3308, 0.9157], ["O", 0.3853, 0.3984, 0.7872], ["O", 0.6803, 0.9977, 0.743], ["O", 0.8412, 0.3606, 0.4765], ["Si", 0.5903, 0.7636, 0.5952], ["Si", 0.1246, 0.8068, 0.6116], ["Si", 0.7911, 0.7811, 0.5548], ["O", 0.7159, 0.4913, 0.6257], ["O", 0.7841, 0.1691, 0.8328], ["O", 0.3986, 0.6723, 0.8919], ["O", 0.695, 0.4003, 0.7812], ["Si", 0.6643, 0.957, 0.9098], ["O", 0.9368, 0.8596, 0.9749], ["O", 0.906, 0.4884, 0.6897], ["O", 0.4299, 0.497, 0.7225], ["O", 0.8553, 0.8845, 0.5415], ["Si", 0.9826, 0.6464, 0.5778], ["O", 0.9129, 0.2853, 0.712], ["O", 0.209, 0.2024, 0.675], ["Si", 0.4233, 0.0125, 0.5273], ["Si", 0.0241, 0.417, 0.7772], ["O", 0.7651, 0.1215, 0.9551], ["Si", 0.3448, 0.0561, 0.8583], ["O", 0.0901, 0.3507, 0.8835], ["Si", 0.6713, 0.3282, 0.7437], ["O", 0.8665, 0.6956, 0.5763], ["O", 0.2234, 0.2764, 0.935], ["O", 0.8951, 0.7507, 0.7759], ["O", 0.0245, 0.1111, 0.718], ["O", 0.1376, 0.5996, 0.4726], ["O", 0.515, 0.7813, 0.5563], ["O", 0.4778, 0.124, 0.7456], ["O", 0.0924, 0.1098, 0.6201], ["O", 0.9983, 0.3085, 0.5474], ["Si", 0.1928, 0.8441, 0.7543], ["Si", 0.8938, 0.1156, 0.8204], ["O", 0.079, 0.7969, 0.7453], ["Si", 0.6933, 0.3555, 0.8801], ["O", 0.2137, 0.7689, 0.8374], ["Si", 0.4279, 0.5683, 0.684], ["Si", 0.2014, 0.0626, 0.5156], ["Si", 0.9507, 0.0119, 0.6976], ["O", 0.9117, 0.7809, 0.9064], ["O", 0.8372, 0.0817, 0.7077], ["O", 0.794, 0.3028, 0.9927], ["O", 0.6763, 0.3019, 0.6026], ["O", 0.5566, 0.4348, 0.9591], ["O", 0.0948, 0.6638, 0.9556], ["O", 0.9947, 0.1177, 0.8517], ["O", 0.0416, 0.6686, 0.5359], ["O", 0.0161, 0.2647, 0.9498], ["Si", 0.4443, 0.0232, 0.935], ["O", 0.3364, 0.7648, 0.5157], ["O", 0.765, 0.9189, 0.9382], ["O", 0.3264, 0.0962, 0.5171], ["O", 0.1304, 0.554, 0.8844], ["O", 0.7558, 0.6634, 0.8926], ["O", 0.5598, 0.6244, 0.9341], ["O", 0.6231, 0.2606, 0.8604], ["O", 0.9235, 0.1639, 0.7794], ["Si", 0.6654, 0.1452, 0.8466], ["O", 0.4273, 0.4489, 0.4962], ["O", 0.7901, 0.5739, 0.7997], ["O", 0.1378, 0.0908, 0.9776], ["O", 0.4297, 0.004, 0.8887], ["O", 0.7005, 0.8199, 0.5848], ["Si", 0.8413, 0.6879, 0.8105], ["O", 0.5339, 0.0586, 0.5432], ["O", 0.5108, 0.5197, 0.6513], ["O", 0.4846, 0.2374, 0.5932], ["Si", 0.4919, 0.058, 0.7867], ["O", 0.9402, 0.98, 0.9073], ["O", 0.215, 0.7924, 0.5774], ["Si", 0.8844, 0.6638, 0.8912], ["O", 0.443, 0.1505, 0.6646], ["O", 0.9004, 0.4023, 0.7874], ["O", 0.5443, 0.333, 0.7382], ["O", 0.3929, 0.1389, 0.9439], ["O", 0.1775, 0.5071, 0.5405], ["O", 0.824, 0.4027, 0.5664], ["O", 0.6279, 0.4615, 0.8913], ["O", 0.7484, 0.065, 0.5363], ["Si", 0.7926, 0.4466, 0.8059], ["O", 0.9857, 0.485, 0.5095], ["O", 0.4259, 0.5961, 0.5486], ["O", 0.4643, 0.688, 0.6924], ["O", 0.51, 0.9346, 0.7736], ["Si", 0.6227, 0.5696, 0.6367], ["Si", 0.4368, 0.4695, 0.5427], ["Si", 0.999, 0.0223, 0.614], ["Si", 0.1413, 0.4457, 0.8582], ["Si", 0.6367, 0.1137, 0.5237], ["O", 0.3941, 0.3575, 0.9921], ["O", 0.1977, 0.9333, 0.5208], ["Si", 0.4327, 0.6394, 0.9353], ["O", 0.9316, 0.036, 0.4999], ["O", 0.2477, 0.9754, 0.8597], ["O", 0.3715, 0.9333, 0.5592], ["O", 0.3755, 0.5256, 0.9462], ["Si", 0.2878, 0.7019, 0.8072], ["O", 0.1939, 0.4065, 0.6835], ["O", 0.7144, 0.2097, 0.7509], ["O", 0.3557, 0.3264, 0.6465], ["Si", 0.4009, 0.2176, 0.6276], ["O", 0.0849, 0.4498, 0.8165], ["O", 0.4095, 0.7213, 0.819], ["O", 0.0678, 0.9506, 0.6846], ["O", 0.1935, 0.5071, 0.6153], ["O", 0.9288, 0.0569, 0.5761], ["O", 0.6139, 0.8106, 0.7169], ["Si", 0.0706, 0.5646, 0.927], ["O", 0.4503, 0.9534, 0.4868], ["Si", 0.9943, 0.5683, 0.7068], ["O", 0.269, 0.746, 0.7643], ["Si", 0.107, 0.3321, 0.9298], ["O", 0.2496, 0.0048, 0.653], ["Si", 0.9433, 0.4224, 0.5522], ["O", 0.0608, 0.9039, 0.853], ["O", 0.6288, 0.1104, 0.4755], ["O", 0.8489, 0.3428, 0.6422], ["O", 0.8805, 0.9864, 0.8282], ["O", 0.7301, 0.378, 0.7054], ["Si", 0.9736, 0.9922, 0.862], ["O", 0.0949, 0.5806, 0.6776], ["O", 0.982, 0.5171, 0.5816], ["O", 0.9431, 0.6851, 0.7083], ["O", 0.9223, 0.6602, 0.8461], ["Si", 0.4343, 0.4108, 0.9513], ["Si", 0.5802, 0.2992, 0.5727], ["O", 0.0634, 0.304, 0.7591], ["Si", 0.8506, 0.3737, 0.6887], ["O", 0.1722, 0.3237, 0.5811], ["O", 0.1038, 0.4533, 0.9487], ["Si", 0.8921, 0.8835, 0.9322], ["Si", 0.208, 0.1185, 0.6393], ["O", 0.5989, 0.2258, 0.9739], ["O", 0.1517, 0.0861, 0.4717], ["O", 0.265, 0.4164, 0.8508], ["O", 0.2709, 0.5754, 0.8057], ["Si", 0.4281, 0.3825, 0.7434], ["O", 0.3445, 0.4197, 0.5683], ["Si", 0.4619, 0.6477, 0.8519], ["Si", 0.7696, 0.3854, 0.6096], ["O", 0.5685, 0.9848, 0.941], ["O", 0.6733, 0.0544, 0.8805], ["Si", 0.455, 0.7035, 0.5267]]}, "structure_after_r2scan": {"lattice_angstrom": [[12.697, 0.0, 0.0], [0.0, 12.697, 0.0], [0.0, 0.0, 34.368]], "sites_fractional": [["Ga", 0.0136, 0.0298, 0.4591], ["In", 0.2227, 0.2421, 0.4554], ["Ga", 0.9314, 0.4509, 0.4582], ["In", 0.2295, 0.7279, 0.4596], ["Ga", 0.5225, 0.0254, 0.451], ["In", 0.7404, 0.2545, 0.4558], ["Ga", 0.4829, 0.5308, 0.4592], ["In", 0.6849, 0.7271, 0.466], ["Sb", 0.0945, 0.3774, 0.4137], ["Sb", 0.3821, 0.1394, 0.4134], ["Sb", 0.1039, 0.8722, 0.4191], ["Sb", 0.3722, 0.6348, 0.4092], ["Sb", 0.6015, 0.387, 0.4173], ["Sb", 0.8843, 0.1336, 0.4124], ["Sb", 0.6172, 0.876, 0.412], ["Sb", 0.8593, 0.6255, 0.4226], ["Ga", 0.9987, 0.2505, 0.3656], ["In", 0.2471, 0.9962, 0.372], ["Ga", 0.99, 0.7427, 0.3719], ["In", 0.2409, 0.4927, 0.3688], ["Ga", 0.5005, 0.2569, 0.368], ["In", 0.7561, 0.0015, 0.3683], ["Ga", 0.5009, 0.7532, 0.3665], ["In", 0.7474, 0.4986, 0.3703], ["Sb", 0.1164, 0.125, 0.3233], ["Sb", 0.3836, 0.375, 0.3233], ["Sb", 0.1164, 0.625, 0.3233], ["Sb", 0.3836, 0.875, 0.3233], ["Sb", 0.6164, 0.125, 0.3233], ["Sb", 0.8836, 0.375, 0.3233], ["Sb", 0.6164, 0.625, 0.3233], ["Sb", 0.8836, 0.875, 0.3233], ["Ga", 0.0, 0.0, 0.2771], ["In", 0.25, 0.25, 0.2771], ["Ga", 0.0, 0.5, 0.2771], ["In", 0.25, 0.75, 0.2771], ["Ga", 0.5, 0.0, 0.2771], ["In", 0.75, 0.25, 0.2771], ["Ga", 0.5, 0.5, 0.2771], ["In", 0.75, 0.75, 0.2771], ["Sb", 0.1164, 0.375, 0.2309], ["Sb", 0.3836, 0.125, 0.2309], ["Sb", 0.1164, 0.875, 0.2309], ["Sb", 0.3836, 0.625, 0.2309], ["Sb", 0.6164, 0.375, 0.2309], ["Sb", 0.8836, 0.125, 0.2309], ["Sb", 0.6164, 0.875, 0.2309], ["Sb", 0.8836, 0.625, 0.2309], ["Ga", 0.0, 0.25, 0.1847], ["In", 0.25, 0.0, 0.1847], ["Ga", 0.0, 0.75, 0.1847], ["In", 0.25, 0.5, 0.1847], ["Ga", 0.5, 0.25, 0.1847], ["In", 0.75, 0.0, 0.1847], ["Ga", 0.5, 0.75, 0.1847], ["In", 0.75, 0.5, 0.1847], ["Sb", 0.1164, 0.125, 0.1385], ["Sb", 0.3836, 0.375, 0.1385], ["Sb", 0.1164, 0.625, 0.1385], ["Sb", 0.3836, 0.875, 0.1385], ["Sb", 0.6164, 0.125, 0.1385], ["Sb", 0.8836, 0.375, 0.1385], ["Sb", 0.6164, 0.625, 0.1385], ["Sb", 0.8836, 0.875, 0.1385], ["Ga", 0.0106, 0.9873, 0.0908], ["In", 0.2491, 0.2514, 0.093], ["Ga", 0.0073, 0.4965, 0.0916], ["In", 0.2593, 0.7376, 0.0924], ["Ga", 0.5022, 0.9991, 0.093], ["In", 0.7592, 0.2429, 0.0917], ["Ga", 0.4952, 0.5045, 0.0969], ["In", 0.7582, 0.738, 0.0881], ["Sb", 0.1087, 0.3594, 0.0439], ["Sb", 0.3966, 0.1336, 0.0501], ["Sb", 0.1325, 0.8618, 0.044], ["Sb", 0.4091, 0.6337, 0.0471], ["Sb", 0.6278, 0.3925, 0.0576], ["Sb", 0.9002, 0.1156, 0.0459], ["Sb", 0.615, 0.8815, 0.0401], ["Sb", 0.9043, 0.621, 0.0408], ["Ga", 0.037, 0.1871, 0.9932], ["In", 0.2538, 0.0179, 0.0069], ["Ga", 0.0208, 0.7498, 0.9911], ["In", 0.2813, 0.4744, 0.0189], ["Ga", 0.5157, 0.2748, 0.0122], ["In", 0.7531, 0.0161, 0.997], ["Ga", 0.4645, 0.8394, 0.9891], ["In", 0.7823, 0.4645, 0.0056], ["O", 0.0581, 0.9117, 0.6022], ["O", 0.3086, 0.5784, 0.67], ["Si", 0.1795, 0.8954, 0.8349], ["O", 0.4441, 0.5255, 0.8433], ["Si", 0.1191, 0.2636, 0.5455], ["Si", 0.5724, 0.7473, 0.6806], ["O", 0.3008, 0.1573, 0.6091], ["O", 0.3971, 0.7347, 0.9652], ["O", 0.582, 0.6739, 0.8547], ["Si", 0.7261, 0.2449, 0.961], ["O", 0.7831, 0.4079, 0.8507], ["O", 0.6341, 0.1378, 0.6898], ["O", 0.3874, 0.9523, 0.9672], ["O", 0.9421, 0.5782, 0.9159], ["O", 0.3907, 0.0735, 0.8144], ["O", 0.6593, 0.656, 0.671], ["O", 0.7409, 0.721, 0.5194], ["Si", 0.2223, 0.4401, 0.578], ["Si", 0.3303, 0.2339, 0.9173], ["O", 0.5452, 0.4166, 0.558], ["Si", 0.7245, 0.1075, 0.7223], ["O", 0.3434, 0.3082, 0.723], ["O", 0.5519, 0.8068, 0.6383], ["O", 0.7372, 0.539, 0.9565], ["Si", 0.2782, 0.8554, 0.5459], ["O", 0.0354, 0.5197, 0.7477], ["O", 0.7412, 0.3109, 0.9204], ["O", 0.522, 0.6691, 0.488], ["Si", 0.9832, 0.2154, 0.7414], ["O", 0.5894, 0.1095, 0.8125], ["O", 0.1322, 0.1347, 0.5461], ["O", 0.7478, 0.7678, 0.8267], ["Si", 0.1876, 0.9189, 0.678], ["Si", 0.0914, 0.5673, 0.5151], ["O", 0.1746, 0.3035, 0.5064], ["O", 0.0511, 0.7029, 0.6112], ["Si", 0.513, 0.1039, 0.6989], ["O", 0.5101, 0.976, 0.6983], ["O", 0.6277, 0.2364, 0.5352], ["Si", 0.2753, 0.31, 0.6836], ["Si", 0.955, 0.7903, 0.7364], ["O", 0.1863, 0.8108, 0.6523], ["O", 0.641, 0.853, 0.8857], ["O", 0.922, 0.0177, 0.6505], ["Si", 0.3422, 0.477, 0.8214], ["Si", 0.198, 0.5202, 0.6625], ["O", 0.9113, 0.9016, 0.721], ["O", 0.3126, 0.176, 0.8757], ["Si", 0.6292, 0.5214, 0.9349], ["Si", 0.6808, 0.7442, 0.8654], ["O", 0.1865, 0.9278, 0.7896], ["Si", 0.5794, 0.9269, 0.7342], ["O", 0.2514, 0.8999, 0.7177], ["O", 0.6026, 0.6376, 0.5982], ["Si", 0.8666, 0.0098, 0.54], ["O", 0.4106, 0.3342, 0.9161], ["O", 0.3863, 0.4004, 0.7879], ["O", 0.6804, 0.0006, 0.7432], ["O", 0.8411, 0.3607, 0.4796], ["Si", 0.5902, 0.7644, 0.5958], ["Si", 0.1248, 0.8064, 0.6117], ["Si", 0.7913, 0.7802, 0.5559], ["O", 0.7179, 0.4932, 0.6278], ["O", 0.7858, 0.1745, 0.8332], ["O", 0.3966, 0.6756, 0.8923], ["O", 0.6955, 0.3993, 0.7823], ["Si", 0.6643, 0.9615, 0.9088], ["O", 0.935, 0.8635, 0.975], ["O", 0.9066, 0.4899, 0.6899], ["O", 0.4298, 0.5003, 0.7237], ["O", 0.8577, 0.8828, 0.543], ["Si", 0.9814, 0.6461, 0.5787], ["O", 0.9128, 0.2879, 0.7124], ["O", 0.2112, 0.2025, 0.6758], ["Si", 0.4226, 0.0124, 0.5285], ["Si", 0.0241, 0.4197, 0.777], ["O", 0.7702, 0.1267, 0.9554], ["Si", 0.3454, 0.0614, 0.8578], ["O", 0.0882, 0.3525, 0.8837], ["Si", 0.6716, 0.3301, 0.7439], ["O", 0.8653, 0.6953, 0.5784], ["O", 0.2224, 0.2807, 0.9359], ["O", 0.8952, 0.7533, 0.7759], ["O", 0.0258, 0.1133, 0.7186], ["O", 0.1367, 0.6, 0.4737], ["O", 0.5134, 0.7808, 0.5576], ["O", 0.4796, 0.1283, 0.7451], ["O", 0.0922, 0.1112, 0.6214], ["O", 0.9976, 0.3084, 0.5495], ["Si", 0.194, 0.8448, 0.7537], ["Si", 0.8948, 0.12, 0.8207], ["O", 0.0794, 0.7974, 0.7461], ["Si", 0.6953, 0.3608, 0.8806], ["O", 0.2147, 0.7721, 0.8377], ["Si", 0.4282, 0.5703, 0.6847], ["Si", 0.2006, 0.0626, 0.5166], ["Si", 0.9529, 0.0134, 0.698], ["O", 0.913, 0.7843, 0.9066], ["O", 0.8394, 0.0834, 0.7086], ["O", 0.7937, 0.3067, 0.994], ["O", 0.6735, 0.3057, 0.604], ["O", 0.5557, 0.4382, 0.9599], ["O", 0.0925, 0.6653, 0.9558], ["O", 0.9949, 0.1227, 0.8523], ["O", 0.0397, 0.6681, 0.5368], ["O", 0.0156, 0.2665, 0.9506], ["Si", 0.4457, 0.0286, 0.9348], ["O", 0.3367, 0.7644, 0.5166], ["O", 0.7654, 0.924, 0.9372], ["O", 0.3257, 0.0961, 0.5183], ["O", 0.1291, 0.5549, 0.8847], ["O", 0.7548, 0.6696, 0.8931], ["O", 0.5569, 0.6281, 0.9357], ["O", 0.6249, 0.2654, 0.8615], ["O", 0.925, 0.1677, 0.7797], ["Si", 0.6665, 0.151, 0.8463], ["O", 0.4251, 0.449, 0.4963], ["O", 0.7889, 0.5757, 0.7994], ["O", 0.138, 0.0962, 0.9811], ["O", 0.4305, 0.0109, 0.8886], ["O", 0.7005, 0.8206, 0.5856], ["Si", 0.8396, 0.6899, 0.8098], ["O", 0.5324, 0.0595, 0.5448], ["O", 0.5122, 0.5209, 0.6528], ["O", 0.4842, 0.2389, 0.5929], ["Si", 0.4931, 0.064, 0.7863], ["O", 0.9433, 0.9835, 0.9075], ["O", 0.2153, 0.7917, 0.5779], ["Si", 0.8832, 0.6682, 0.8908], ["O", 0.4443, 0.1533, 0.6644], ["O", 0.9011, 0.4046, 0.788], ["O", 0.5447, 0.3359, 0.739], ["O", 0.3915, 0.1433, 0.9443], ["O", 0.1763, 0.5073, 0.5413], ["O", 0.8227, 0.4046, 0.5671], ["O", 0.6287, 0.466, 0.8923], ["O", 0.7469, 0.0608, 0.5382], ["Si", 0.7929, 0.4488, 0.8059], ["O", 0.9853, 0.4845, 0.5107], ["O", 0.4259, 0.5958, 0.5493], ["O", 0.4645, 0.6897, 0.6936], ["O", 0.5109, 0.9398, 0.7744], ["Si", 0.6238, 0.5713, 0.6379], ["Si", 0.4359, 0.4695, 0.5427], ["Si", 0.9999, 0.0232, 0.6142], ["Si", 0.1404, 0.4469, 0.8582], ["Si", 0.6366, 0.1116, 0.525], ["O", 0.3945, 0.3598, 0.9926], ["O", 0.1969, 0.9334, 0.522], ["Si", 0.4299, 0.6428, 0.9357], ["O", 0.9292, 0.0367, 0.5007], ["O", 0.2504, 0.9783, 0.8591], ["O", 0.3706, 0.9332, 0.5605], ["O", 0.3738, 0.5286, 0.9475], ["Si", 0.2877, 0.7036, 0.8074], ["O", 0.1946, 0.4073, 0.6841], ["O", 0.7147, 0.2112, 0.7506], ["O", 0.3566, 0.328, 0.6468], ["Si", 0.401, 0.2198, 0.6273], ["O", 0.0847, 0.4519, 0.8165], ["O", 0.4095, 0.7227, 0.8192], ["O", 0.0707, 0.9525, 0.6862], ["O", 0.1951, 0.5073, 0.6158], ["O", 0.9284, 0.0568, 0.5769], ["O", 0.6127, 0.8129, 0.7179], ["Si", 0.068, 0.5668, 0.9268], ["O", 0.451, 0.9522, 0.4886], ["Si", 0.9951, 0.5699, 0.7066], ["O", 0.2689, 0.7463, 0.7644], ["Si", 0.1048, 0.3347, 0.9299], ["O", 0.2505, 0.0056, 0.6528], ["Si", 0.9425, 0.4226, 0.553], ["O", 0.0636, 0.9095, 0.853], ["O", 0.6288, 0.1083, 0.4771], ["O", 0.8484, 0.343, 0.6425], ["O", 0.8811, 0.9907, 0.8289], ["O", 0.7311, 0.3814, 0.7062], ["Si", 0.9757, 0.9968, 0.862], ["O", 0.0962, 0.5813, 0.678], ["O", 0.9808, 0.5169, 0.5829], ["O", 0.9436, 0.6864, 0.7086], ["O", 0.9201, 0.6638, 0.8458], ["Si", 0.4336, 0.4139, 0.9517], ["Si", 0.5805, 0.3004, 0.5727], ["O", 0.0639, 0.3068, 0.7592], ["Si", 0.8506, 0.3757, 0.6886], ["O", 0.1721, 0.3237, 0.5823], ["O", 0.0994, 0.4557, 0.949], ["Si", 0.8923, 0.8877, 0.9318], ["Si", 0.2089, 0.1196, 0.6396], ["O", 0.6018, 0.2269, 0.9741], ["O", 0.1506, 0.0865, 0.4731], ["O", 0.2642, 0.4171, 0.8515], ["O", 0.2706, 0.5771, 0.807], ["Si", 0.4283, 0.3852, 0.7437], ["O", 0.3446, 0.4192, 0.5687], ["Si", 0.4603, 0.6494, 0.8524], ["Si", 0.7686, 0.3873, 0.6101], ["O", 0.57, 0.9903, 0.9406], ["O", 0.6736, 0.06, 0.8802], ["Si", 0.4549, 0.7033, 0.5274]]}, "definitions": "The barrier for holes is the channel's valence edge less the insulator's, and that for electrons is the insulator's conduction edge less the channel's. By our own rule, the glass's valence edge passes over one filled level for every 20 anions, which in oxides usually puts it 0.2 to 0.7 eV under the highest, and with nitrogen can put it further. Its conduction edge passes over up to as many empty levels that are spread over fewer than ten atoms.", "notes_on_the_results": {"caveats": ["The channel has next to no gap in this calculation, and any that the real one has would lower the barrier for electrons."]}, "run_times": ["r²SCAN and HSE06 on the channel's crystal in our DFT code (8 atoms): 296 s on 16 vCPUs (Intel Xeon).", "melt, quench and vibrations of the glass with PET-MAD, 6 runs (117 atoms): 2,438 to 2,602 s each on 4 vCPUs (AMD EPYC).", "r²SCAN relaxation of the glass in our DFT code, 6 runs (117 atoms): 114 to 294 s each on 16 vCPUs (AMD EPYC, Intel Xeon).", "levels of the glass in our DFT code, once with HSE06 and twice with dielectric-dependent PBE0, 6 runs (117 atoms): 205 to 374 s each on 16 vCPUs (AMD EPYC, Intel Xeon).", "melt and quench of the insulator on the channel with PET-MAD, 10 runs (289 atoms): 1,551 to 2,124 s each on 16 vCPUs (AMD EPYC).", "r²SCAN relaxation of the stack in our DFT code, 10 runs (289 atoms): 316 to 804 s each on 16 vCPUs (AMD EPYC, Intel Xeon)."]}